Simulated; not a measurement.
{"formula": "Tl2GaF8", "space_group": "C2/m", "property": "Bader charges", "method": {"name": "r²SCAN, with Bader's analysis of the density", "program": "our DFT code", "known_error": "In our tests on over 100 crystals, our DFT code's and VASP's mean charges of an element differed by 0.01 e in the median, and by about 0.3 e at most, in perchlorates, where our DFT code's match a calculation with all the electrons."}, "notes": ["Sites are numbered by element in the order of the structure's list, and are given only where an element's atoms differ by 0.05 e or more.", "A Bader charge is not an oxidation state: in a salt it's usually smaller, and in an alloy it also counts how the atoms share the space.", "Our own script averages the atoms' charges, and gives any maximum of the density on a bond between two like atoms of a non-metal or metalloid to those atoms.", "Electrons between the atoms, as in an electride, count as an atom's unless the density has a maximum there.", "The values leave out spin–orbit coupling."], "caution": "The crystal's structure or ground state is in some doubt; see the notes after the results.", "structure": {"cell": {"a": 9.418, "b": 7.208, "c": 4.581, "beta": 109.12}, "sites": [["Tl", "4i", 0.3319, 0, 0.6356], ["Ga", "2a", 0, 0, 0], ["F", "4i", 0.1215, 0, 0.7573], ["F", "4i", 0.4113, 0, 0.1984], ["F", "8j", 0.1339, 0.1825, 0.256]], "relaxed_in": "r²SCAN", "starting_structure": "a calculated one from the Alexandria database"}, "values": {"mean_charges_e": {"Tl": 1.76, "Ga": 2.2, "F": -0.72}, "charges_of_unlike_sites_e": {"F1": -0.72, "F2": -0.68, "F3": -0.73}, "mean_basin_volumes_Å3": {"Tl": 15.9, "Ga": 6.5, "F": 13.6}}, "ground_state": {"method": "r²SCAN", "program": "our DFT code", "energy_above_hull_meV_per_atom": 66, "magnetic_order": "none"}, "notes_on_the_results": {"notes": ["The remaining notes are on the crystal's structure and ground state.", "The ground state's Fermi level lies about 1.9 eV above a gap of about 1.6 eV, with 1 electron between them for every 11 atoms.", "In our runs, under 1% of the halogen-rich crystals that began from a measured structure were metals without moments. So the real crystal may distort, split its valences or take moments, and have a gap, though HSE06 seldom opened one in such a metal's own structure."]}, "run_times": {"this_property": ["Our DFT code, r²SCAN single point with Bader charges (11 atoms, 660 k-points): 6 s on 16 vCPUs (AMD EPYC)."]}}